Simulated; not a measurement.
{"formula": "Mg16AuAl12", "space_group": "Cm", "property": "Mössbauer parameters", "of": {"nucleus": "197Au"}, "method": {"name": "r²SCAN", "program": "dft", "known_error": "Those of linear gold(I) were 11 to 38% too small, and those of square-planar gold(III) up to 1.9 mm/s off, most of all where the measured one is near zero."}, "notes": ["Spin–orbit coupling is left out, which can move the gradients at and beside Au. In our tests it moved some heavy elements' by next to nothing, and Bi's in Bi₂Se₃ by over half.", "Where the asymmetry is near 1, the signs and Vzz's axis say little.", "The line was fitted to shifts from −1.47 to +2.45 mm/s, so one outside that range may be further off."], "caution": "The crystal's structure or ground state is in some doubt; see the notes after the results.", "values": {"sites": {"Au": {"isomer_shift_mm_per_s": null, "quadrupole_splitting_mm_per_s": -1.38, "Vzz_1e21_V_per_m2": -11.5, "asymmetry": 0.9, "Vzz_axis": "at 15° to its shortest bond (to Al)"}}}, "structure": {"cell": {"a": 10.411, "b": 14.578, "c": 9.006, "beta": 124.38}, "sites": [["Mg", "2a", 0, 0, 0], ["Mg", "2a", 0.0085, 0, 0.3516], ["Mg", "2a", 0.3132, 0, 0.0522], ["Mg", "2a", 0.3745, 0, 0.68], ["Mg", "4b", 0.0191, 0.3103, 0.6599], ["Mg", "4b", 0.0463, 0.3692, 0.3574], ["Mg", "4b", 0.2022, 0.2014, 0.0265], ["Mg", "4b", 0.33, 0.3237, 0.3536], ["Mg", "4b", 0.3489, 0.3402, 0.7465], ["Mg", "4b", 0.4467, 0.1547, 0.9472], ["Au", "2a", 0.673, 0, 0.6941], ["Al", "2a", 0.6412, 0, 0.1739], ["Al", "2a", 0.8217, 0, 0.5343], ["Al", "4b", 0.0981, 0.0936, 0.7105], ["Al", "4b", 0.1857, 0.1859, 0.5277], ["Al", "4b", 0.2305, 0.4066, 0.9849], ["Al", "4b", 0.2674, 0.0918, 0.3321], ["Al", "4b", 0.4979, 0.3128, 0.1603]], "relaxed_in": "r²SCAN", "starting_structure": "a calculated one from the Materials Project"}, "ground_state": {"method": "r²SCAN", "program": "dft", "energy_above_hull_meV_per_atom": 14, "magnetic_order": "none"}, "notes_on_the_results": {"notes": ["The parameters are for atoms at rest. Velocities are for the γ ray of 77.3 keV. The splitting has the sign of eQVzz, for the ground level's tabulated quadrupole moment Q of +547 mb (Stone, IAEA, INDC(NDS)-0833, 2021).", "At Au the isomer shift comes out as +4.29 mm/s.", "By Löwdin's projections in the DFT code, Au's d orbitals hold 9.70 electrons, and dxy + dx²−y² − (dxz + dyz)/2 − dz² is +0.06, with z along the axis of Vzz. These counts move charge from anions to cations, so they compare only between sites with like neighbours, and to about 0.03 electron. A positive imbalance makes Vzz more positive, but uneven p orbitals, which aren't counted, often outweigh it.", "The isomer shift is against a source in Pt, from the density at the nucleus by a straight line that is fitted to the measured shifts of 12 sites. It misses those by nearly a fifth of their range, so the shift isn't given as a value.", "The remaining notes are on the crystal's structure and ground state.", "The crystal's relaxation began in space group P1 with 29 atoms in the primitive cell, and ended within 0.03 Å of the higher symmetry of space group Cm.", "Learned potentials relaxed some other structures of this formula and put them higher, and DFT didn't calculate them, so one may still be lower."]}, "run_times": {"this_property": ["r²SCAN single point with electric field gradients (29 atoms, 6×6×6 k-mesh): 2.5 min on 16 vCPUs (Intel Xeon).", "r²SCAN single point with electric field gradients on a coarser k-mesh as a check (29 atoms, 120 k-points): 3.3 min on 4 vCPUs (Intel Xeon).", "r²SCAN single point (29 atoms, 180 k-points): 79 s on 16 vCPUs (AMD EPYC).", "Together these used 74 vCPU-minutes."]}}